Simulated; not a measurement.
{"material": "amorphous Al₇₉Si₂₁ oxynitride with 16% N", "family": "amorphous high-κ oxides", "design": {"base": "Al", "second": "Si", "second_percent": 21, "third": null, "third_percent": 0, "fourth": null, "fourth_percent": 0, "nitrogen": 16}, "nominal_atomic_percent": {"Al": 31.78, "N": 9.56, "O": 50.21, "Si": 8.45}, "method": "One cell of this glass, which learned potentials quenched from the melt and DFT then relaxed. One cell's values scatter about the glass's. Springs kept the hot anions from pairing. So fast a quench leaves more disorder than a real glass has, and the composition may really crystallise or unmix. VASP then calculated the cells in r²SCAN+rVV10 at one k-point, without spin. A cell counts as relaxed if no force is over 0.15 eV/Å. A learned potential proposes how the ions follow a strain or a field, and directions in which it slides are pinned. That can leave one cell's modulus a fifth too high. The moduli are Voigt's averages, an upper bound. Neighbours are counted within 1.32 times the cation's usual distance to its three nearest anions, and their means are over the cations. The mean bond length averages each kind of bond's median. The formation energy is from the elements' crystals and molecules, whose runs had their own cutoff and k-meshes, with no correction. The electrons' responses are plain r²SCAN's. The spectrum is of independent electrons on a finer mesh, with the empty bands raised by HSE06's shift. Tauc's line is fitted where α is 30,000 to 200,000 per cm, and no gap is given where it ends well below the cells' lowest transitions. The index is at 633 nm, from ε∞ in a finite field, with that spectrum's dispersion.", "check_against_measurements": {"summary": "Against measurements on dense films and bulk glasses of oxides and oxynitrides, this method's mean error, and its root-mean-square error in a change, were: density 1% low and 5% (45 cases); Young's modulus 18% low and 21% (29 cases); index 1% high and 3% (34 cases); dielectric constant κ 3% low and 37% (76 cases); Tauc gap 13% low and 23% (31 cases, and 1 with no value). Over amorphous materials of all sorts, they were 1% high and 2% for 50 bond lengths, and 1% high and 13% for 53 coordination numbers. No formation energy or thermal conductivity was compared.", "properties": {"density": {"bar": "met", "least_change_taken_as_resolved": "12%"}, "Young's modulus": {"bar": "missed, with an error in a change of 21% (23% among films), against a bar of 11% and 64% for predicting no change", "least_change_taken_as_resolved": "26%"}, "refractive index": {"bar": "missed, with an error in a change of 4.1% among films, against a bar of 3.5% and 19% for predicting no change", "least_change_taken_as_resolved": "7%"}, "dielectric constant κ": {"bar": "missed, with an error in a change of 37% (45% among films), against a bar of 15% and 90% for predicting no change", "least_change_taken_as_resolved": "57%"}, "Tauc gap": {"bar": "missed, with an error in a change of 23%, against a bar of 9% and 39% for predicting no change", "least_change_taken_as_resolved": "26%"}, "mean bond length": {"bar": "missed, with an error in a change of 2.7% among films, against a bar of 2% and 22% for predicting no change", "least_change_taken_as_resolved": "4%"}, "mean coordination number": {"bar": "missed, with an error in a change of 13% (15% among films), against a bar of 10% and 69% for predicting no change", "least_change_taken_as_resolved": "17%"}}}, "atoms_in_the_cell": {"Al": 31, "N": 9, "O": 49, "Si": 8}, "density_g_per_cm3": 3.192, "youngs_modulus_gpa": 166.017, "mean_coordination": 4.487, "mean_bond_length_angstrom": 1.792, "formation_energy_ev_per_atom": -2.825, "static_dielectric_constant": 11.599, "refractive_index": 1.748, "tauc_gap_ev": 5.236, "bulk_modulus_gpa": 131.389, "shear_modulus_gpa": 64.377, "electronic_dielectric_constant": 3.002, "hse06_gap_between_levels_at_gamma_ev": 4.35, "failures": [], "structure_from_the_learned_potential": {"cubic_cell_side_angstrom": 10.103, "positions_angstrom": {"Al": [[8.943, 9.674, 4.11], [6.364, 6.143, 6.398], [0.97, 1.58, 0.922], [7.277, 6.646, 0.892], [4.438, 7.643, 1.705], [0.98, 4.467, 6.044], [3.288, 2.915, 0.205], [4.029, 0.67, 1.764], [5.482, 9.687, 3.923], [2.581, 2.41, 3.74], [0.376, 7.274, 5.013], [2.305, 5.897, 0.931], [3.701, 6.738, 4.105], [8.949, 9.543, 0.88], [7.795, 7.182, 3.861], [7.052, 1.498, 5.902], [7.777, 3.613, 0.05], [4.353, 4.365, 2.091], [0.931, 7.976, 2.654], [7.463, 4.549, 2.555], [8.448, 4.51, 5.395], [5.78, 8.95, 6.948], [5.214, 1.122, 8.584], [5.271, 4.022, 4.883], [3.469, 2.53, 6.572], [1.798, 8.974, 0.2], [3.674, 6.528, 6.886], [8.649, 1.116, 8.783], [6.312, 9.174, 0.028], [0.574, 3.049, 8.389], [10.092, 1.667, 5.934]], "N": [[3.433, 0.452, 3.6], [3.748, 0.969, 7.43], [5.525, 6.764, 0.409], [7.321, 0.628, 0.223], [6.845, 1.903, 7.761], [7.029, 7.679, 6.987], [3.781, 4.673, 0.287], [0.667, 9.482, 3.664], [4.636, 5.836, 5.438]], "O": [[4.077, 8.309, 6.832], [2.609, 7.727, 1.36], [0.247, 4.752, 8.006], [1.635, 2.74, 9.82], [5.6, 9.514, 8.59], [4.88, 3.548, 7.052], [9.958, 0.606, 0.02], [0.288, 8.462, 1.051], [6.202, 4.133, 9.301], [7.37, 5.853, 4.935], [4.696, 8.081, 3.471], [7.295, 4.719, 7.086], [2.045, 9.414, 5.968], [8.092, 5.109, 0.811], [5.906, 0.12, 5.631], [3.413, 2.828, 2.104], [4.828, 5.964, 8.052], [9.914, 5.717, 5.574], [9.013, 4.28, 3.433], [6.852, 3.132, 5.173], [1.996, 3.356, 7.026], [1.957, 7.16, 4.134], [1.013, 5.197, 1.883], [1.55, 4.064, 4.228], [4.543, 1.712, 0.048], [0.78, 2.557, 2.392], [8.627, 0.926, 5.252], [7.443, 2.867, 1.657], [8.434, 9.635, 8.013], [0.063, 1.487, 7.649], [3.863, 2.953, 4.859], [3.679, 5.905, 2.531], [9.693, 7.305, 8.035], [5.89, 0.912, 2.686], [9.023, 2.871, 9.296], [4.867, 9.27, 1.109], [1.494, 1.535, 4.967], [9.52, 7.267, 3.433], [7.065, 6.34, 2.571], [9.345, 8.448, 5.75], [8.548, 0.411, 2.45], [7.783, 8.235, 0.508], [1.632, 6.429, 9.521], [1.924, 6.292, 6.905], [2.338, 0.427, 1.007], [2.256, 9.03, 8.636], [9.643, 3.33, 5.889], [5.736, 4.189, 3.105], [7.273, 8.85, 3.929]], "Si": [[8.606, 8.255, 7.236], [7.246, 1.224, 1.788], [0.799, 6.246, 8.186], [5.043, 5.479, 9.566], [2.972, 9.577, 7.306], [2.003, 10.092, 4.448], [6.368, 3.523, 7.685], [0.496, 4.101, 2.947]]}}, "structure_relaxed_by_dft": {"cubic_cell_side_angstrom": 10.084, "positions_angstrom": {"Al": [[8.931, 9.661, 4.092], [6.332, 6.115, 6.404], [0.964, 1.573, 0.921], [7.269, 6.652, 0.89], [4.432, 7.633, 1.701], [0.973, 4.466, 6.033], [3.276, 2.896, 0.176], [4.028, 0.688, 1.752], [5.473, 9.671, 3.904], [2.622, 2.399, 3.755], [0.38, 7.258, 5.011], [2.302, 5.895, 0.933], [3.689, 6.713, 4.094], [8.929, 9.53, 0.871], [7.774, 7.174, 3.877], [7.037, 1.493, 5.885], [7.801, 3.626, 0.068], [4.344, 4.361, 2.044], [0.92, 7.951, 2.643], [7.476, 4.567, 2.543], [8.424, 4.5, 5.396], [5.761, 8.94, 6.932], [5.164, 1.142, 8.521], [5.287, 4.043, 4.789], [3.443, 2.525, 6.582], [1.776, 8.963, 0.198], [3.664, 6.492, 6.876], [8.632, 1.113, 8.76], [6.306, 9.207, 0.028], [0.57, 3.042, 8.366], [10.075, 1.661, 5.916]], "N": [[3.439, 0.464, 3.597], [3.712, 0.932, 7.379], [5.507, 6.73, 0.424], [7.333, 0.656, 0.223], [6.851, 1.886, 7.743], [7.009, 7.662, 6.954], [3.758, 4.656, 0.256], [0.671, 9.479, 3.63], [4.623, 5.791, 5.426]], "O": [[4.064, 8.27, 6.817], [2.603, 7.726, 1.36], [0.221, 4.745, 8.004], [1.622, 2.728, 9.796], [5.582, 9.514, 8.571], [4.796, 3.464, 7.271], [9.958, 0.585, 0.005], [0.274, 8.432, 1.045], [6.23, 4.137, 9.322], [7.328, 5.819, 4.924], [4.69, 8.055, 3.471], [7.254, 4.693, 7.077], [2.019, 9.354, 5.934], [8.112, 5.129, 0.813], [5.894, 0.116, 5.616], [3.419, 2.814, 2.093], [4.851, 5.953, 8.026], [9.877, 5.712, 5.578], [9.003, 4.281, 3.445], [6.811, 3.13, 5.167], [1.968, 3.349, 7.021], [1.948, 7.135, 4.121], [1.011, 5.189, 1.882], [1.562, 4.051, 4.23], [4.542, 1.706, 0.032], [0.766, 2.552, 2.382], [8.608, 0.931, 5.233], [7.473, 2.883, 1.672], [8.405, 9.618, 7.995], [0.058, 1.478, 7.628], [3.893, 2.964, 4.888], [3.664, 5.887, 2.513], [9.67, 7.3, 8.017], [5.886, 0.934, 2.679], [9.016, 2.861, 9.28], [4.877, 9.262, 1.122], [1.512, 1.534, 4.969], [9.498, 7.25, 3.438], [7.058, 6.346, 2.57], [9.326, 8.442, 5.725], [8.541, 0.415, 2.447], [7.75, 8.241, 0.496], [1.637, 6.415, 9.503], [1.916, 6.259, 6.891], [2.342, 0.429, 0.995], [2.228, 8.979, 8.61], [9.62, 3.323, 5.878], [5.737, 4.187, 3.042], [7.258, 8.842, 3.91]], "Si": [[8.581, 8.245, 7.21], [7.247, 1.244, 1.789], [0.787, 6.234, 8.178], [5.04, 5.458, 9.546], [2.941, 9.527, 7.277], [2.002, 10.069, 4.426], [6.345, 3.497, 7.711], [0.502, 4.089, 2.949]]}}, "run_times": ["melt and quench on the learned potential PET-MAD-S 1.6 (with VASP's single points, to correct its pressure), 6 runs (97 to 102 atoms): 3,759 to 4,085 s each on 4 vCPUs (AMD EPYC, Intel Xeon).", "r²SCAN+rVV10 relaxation in VASP, 6 runs (97 to 102 atoms): 214 to 368 s each on 16 vCPUs (AMD EPYC, Intel Xeon).", "r²SCAN response to a field in VASP, 4 runs (97 to 102 atoms): 371 to 1,030 s each on 16 vCPUs (AMD EPYC, Intel Xeon).", "r²SCAN+rVV10 force constants in VASP, 4 runs (97 to 102 atoms): 340 to 580 s each on 16 vCPUs (AMD EPYC, Intel Xeon).", "r²SCAN+rVV10 elastic constants in VASP, 6 runs (97 to 102 atoms): 626 to 794 s each on 16 vCPUs (AMD EPYC, Intel Xeon).", "HSE06 levels in VASP, 4 runs (97 to 102 atoms): 70 to 132 s each on 16 vCPUs (AMD EPYC, Intel Xeon).", "r²SCAN optical spectrum in VASP, 4 runs (97 to 102 atoms): 343 to 543 s each on 16 vCPUs (AMD EPYC, Intel Xeon)."]}